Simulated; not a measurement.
{"material": "amorphous Sn₅₆In₄₄ oxide", "family": "amorphous oxide semiconductors", "design": {"base": "Sn", "second": "In", "second_percent": 44, "third": null, "third_percent": 0, "fourth": null, "fourth_percent": 0}, "nominal_atomic_percent": {"In": 15.83, "O": 64.03, "Sn": 20.14}, "method": "One cell of this glass, which learned potentials quenched from the melt and DFT then relaxed. One cell's values scatter about the glass's. Springs kept the hot anions from pairing. So fast a quench leaves more disorder than a real glass has, and the composition may really crystallise or unmix. VASP then calculated the cells in r²SCAN+rVV10 at one k-point, without spin. A cell counts as relaxed if no force is over 0.15 eV/Å. A learned potential proposes how the ions follow a strain or a field, and directions in which it slides are pinned. That can leave one cell's modulus a fifth too high. The moduli are Voigt's averages, an upper bound. Neighbours are counted within 1.32 times the cation's usual distance to its three nearest anions, and their means are over the cations. The mean bond length averages each kind of bond's median. The formation energy is from the elements' crystals and molecules, whose runs had their own cutoff and k-meshes, with no correction. The electrons' responses are plain r²SCAN's. The spectrum is of independent electrons on a finer mesh, with the empty bands raised by HSE06's shift. Tauc's line is fitted where α is 30,000 to 200,000 per cm, and no gap is given where it ends well below the cells' lowest transitions. The index is at 633 nm, from ε∞ in a finite field, with that spectrum's dispersion.", "check_against_measurements": {"summary": "Against measurements on dense films and bulk glasses of oxides and oxynitrides, this method's mean error, and its root-mean-square error in a change, were: density 1% low and 5% (45 cases); Young's modulus 18% low and 21% (29 cases); index 1% high and 3% (34 cases); dielectric constant κ 3% low and 37% (76 cases); Tauc gap 13% low and 23% (31 cases, and 1 with no value). Over amorphous materials of all sorts, they were 1% high and 2% for 50 bond lengths, and 1% high and 13% for 53 coordination numbers. No formation energy or thermal conductivity was compared.", "properties": {"density": {"bar": "met", "least_change_taken_as_resolved": "12%"}, "Young's modulus": {"bar": "missed, with an error in a change of 21% (23% among films), against a bar of 11% and 64% for predicting no change", "least_change_taken_as_resolved": "26%"}, "refractive index": {"bar": "missed, with an error in a change of 4.1% among films, against a bar of 3.5% and 19% for predicting no change", "least_change_taken_as_resolved": "7%"}, "dielectric constant κ": {"bar": "missed, with an error in a change of 37% (45% among films), against a bar of 15% and 90% for predicting no change", "least_change_taken_as_resolved": "57%"}, "mean bond length": {"bar": "missed, with an error in a change of 2.7% among films, against a bar of 2% and 22% for predicting no change", "least_change_taken_as_resolved": "4%"}, "mean coordination number": {"bar": "missed, with an error in a change of 13% (15% among films), against a bar of 10% and 69% for predicting no change", "least_change_taken_as_resolved": "17%"}}}, "atoms_in_the_cell": {"In": 16, "O": 66, "Sn": 21}, "density_g_per_cm3": 6.771, "youngs_modulus_gpa": 141.72, "mean_coordination": 5.919, "mean_bond_length_angstrom": 2.112, "formation_energy_ev_per_atom": -1.774, "bulk_modulus_gpa": 121.161, "shear_modulus_gpa": 54.297, "failures": [], "structure_from_the_learned_potential": {"cubic_cell_side_angstrom": 10.991, "positions_angstrom": {"In": [[1.985, 9.268, 1.907], [10.024, 9.095, 8.082], [7.265, 7.458, 8.72], [8.313, 4.186, 3.809], [6.945, 9.576, 5.905], [4.561, 10.912, 10.523], [2.056, 8.787, 9.534], [4.38, 5.662, 9.563], [2.733, 2.111, 2.126], [8.814, 4.061, 8.98], [7.776, 5.503, 0.792], [3.146, 4.067, 4.613], [7.421, 0.755, 8.314], [8.257, 9.613, 0.268], [1.797, 3.632, 9.365], [6.514, 2.09, 5.514]], "O": [[7.836, 9.796, 2.396], [8.017, 0.406, 6.142], [8.981, 4.067, 1.911], [9.74, 5.237, 10.635], [8.072, 5.678, 7.924], [10.891, 3.776, 8.404], [8.859, 10.532, 9.257], [6.378, 6.675, 10.491], [4.197, 6.276, 4.94], [4.942, 1.087, 6.582], [4.176, 7.879, 9.477], [6.536, 8.017, 4.636], [6.865, 2.68, 7.486], [8.76, 7.557, 1.215], [1.25, 1.607, 9.643], [8.955, 2.018, 9.083], [7.406, 5.269, 5.407], [0.402, 1.72, 6.625], [1.679, 4.261, 0.444], [5.628, 8.139, 2.304], [0.473, 8.653, 3.231], [1.782, 4.61, 6.19], [7.125, 3.973, 10.521], [6.192, 9.529, 10.772], [7.186, 5.856, 2.737], [1.003, 8.308, 0.269], [10.063, 10.661, 0.674], [2.883, 2.487, 7.816], [4.293, 3.524, 9.966], [9.318, 2.846, 5.531], [4.373, 1.477, 0.953], [4.682, 9.364, 5.732], [9.248, 7.489, 4.289], [5.202, 4.794, 7.937], [3.673, 3.995, 2.508], [2.399, 5.546, 8.788], [3.5, 9.391, 0.468], [10.543, 5.81, 7.001], [5.949, 0.156, 4.233], [1.664, 5.305, 3.584], [7.099, 1.226, 0.874], [3.24, 1.873, 4.166], [5.708, 7.293, 7.279], [2.591, 8.167, 7.457], [0.211, 6.118, 1.688], [9.134, 1.043, 3.4], [10.369, 2.194, 0.543], [1.649, 0.344, 1.599], [3.961, 6.211, 0.515], [6.921, 2.62, 3.593], [6.33, 9.771, 7.954], [0.396, 7.543, 8.814], [4.939, 3.703, 5.68], [10.092, 5.118, 4.643], [0.571, 10.367, 8.826], [10.467, 9.996, 6.174], [5.66, 1.355, 9.414], [0.695, 2.767, 2.668], [0.429, 0.286, 4.096], [3.0, 7.451, 2.614], [3.374, 10.451, 8.769], [3.062, 9.711, 3.851], [9.0, 8.091, 9.78], [1.0, 7.529, 5.491], [8.424, 8.208, 6.951], [2.309, 10.698, 6.19]], "Sn": [[10.352, 0.882, 9.995], [4.851, 2.776, 7.92], [7.237, 0.735, 2.767], [8.907, 6.426, 6.075], [1.808, 0.755, 7.849], [5.611, 5.591, 6.173], [1.453, 6.485, 7.263], [3.945, 0.235, 5.028], [5.012, 7.977, 0.419], [4.459, 8.899, 7.7], [9.935, 0.875, 5.404], [2.622, 5.578, 1.831], [0.168, 6.676, 3.749], [10.932, 3.79, 6.376], [10.791, 0.932, 2.192], [1.076, 9.536, 4.989], [10.819, 4.031, 1.265], [7.667, 7.808, 2.978], [10.444, 7.128, 10.886], [5.816, 2.606, 0.073], [4.447, 8.032, 3.979]]}}, "structure_relaxed_by_dft": {"cubic_cell_side_angstrom": 10.972, "positions_angstrom": {"In": [[1.972, 9.26, 1.903], [10.004, 9.075, 8.065], [7.241, 7.466, 8.71], [8.291, 4.182, 3.796], [6.932, 9.561, 5.887], [4.557, 10.89, 10.511], [2.056, 8.771, 9.52], [4.377, 5.656, 9.547], [2.726, 2.122, 2.12], [8.793, 4.048, 8.948], [7.754, 5.498, 0.785], [3.153, 4.067, 4.608], [7.414, 0.751, 8.299], [8.246, 9.601, 0.268], [1.797, 3.623, 9.345], [6.525, 2.115, 5.505]], "O": [[7.818, 9.768, 2.394], [8.003, 0.406, 6.127], [8.959, 4.079, 1.901], [9.731, 5.221, 10.602], [8.042, 5.678, 7.914], [10.872, 3.774, 8.376], [8.844, 10.506, 9.243], [6.362, 6.66, 10.477], [4.168, 6.278, 4.954], [4.952, 1.094, 6.568], [4.173, 7.874, 9.458], [6.523, 7.979, 4.64], [6.863, 2.693, 7.488], [8.757, 7.524, 1.22], [1.253, 1.603, 9.633], [8.957, 2.01, 9.045], [7.397, 5.254, 5.398], [0.403, 1.718, 6.605], [1.684, 4.228, 0.451], [5.609, 8.133, 2.309], [0.46, 8.639, 3.224], [1.793, 4.609, 6.193], [7.112, 3.958, 10.499], [6.185, 9.511, 10.766], [7.146, 5.839, 2.734], [0.993, 8.299, 0.27], [10.056, 10.631, 0.678], [2.886, 2.478, 7.796], [4.282, 3.516, 9.964], [9.286, 2.836, 5.527], [4.372, 1.465, 0.971], [4.671, 9.349, 5.719], [9.229, 7.466, 4.284], [5.131, 4.778, 7.898], [3.694, 3.996, 2.497], [2.382, 5.549, 8.798], [3.492, 9.376, 0.473], [10.522, 5.809, 6.98], [5.925, 0.138, 4.206], [1.668, 5.287, 3.588], [7.099, 1.214, 0.863], [3.213, 1.878, 4.166], [5.687, 7.277, 7.271], [2.591, 8.149, 7.438], [0.23, 6.101, 1.679], [9.113, 1.023, 3.396], [10.332, 2.186, 0.543], [1.653, 0.357, 1.584], [3.936, 6.21, 0.51], [6.905, 2.608, 3.564], [6.321, 9.753, 7.943], [0.392, 7.521, 8.799], [4.961, 3.702, 5.627], [10.086, 5.089, 4.621], [0.571, 10.344, 8.809], [10.45, 9.976, 6.162], [5.659, 1.354, 9.408], [0.68, 2.766, 2.678], [0.435, 0.287, 4.089], [2.984, 7.435, 2.617], [3.371, 10.444, 8.751], [3.055, 9.704, 3.836], [8.983, 8.07, 9.765], [1.013, 7.515, 5.481], [8.403, 8.206, 6.934], [2.315, 10.68, 6.181]], "Sn": [[10.338, 0.874, 9.977], [4.85, 2.759, 7.922], [7.218, 0.722, 2.757], [8.882, 6.423, 6.072], [1.809, 0.754, 7.836], [5.604, 5.582, 6.157], [1.453, 6.47, 7.256], [3.944, 0.247, 5.014], [4.997, 7.963, 0.425], [4.449, 8.894, 7.683], [9.915, 0.871, 5.39], [2.613, 5.564, 1.829], [0.171, 6.659, 3.746], [10.919, 3.787, 6.351], [10.775, 0.926, 2.19], [1.083, 9.519, 4.979], [10.797, 4.016, 1.259], [7.652, 7.786, 2.974], [10.424, 7.109, 10.864], [5.801, 2.602, 0.089], [4.428, 8.018, 3.977]]}}, "run_times": ["melt and quench on the learned potential PET-MAD-S 1.6, 6 runs (100 to 103 atoms): 2,362 to 6,273 s each on 16 vCPUs (AMD EPYC, Intel Xeon).", "r²SCAN+rVV10 relaxation in VASP, 6 runs (100 to 103 atoms): 536 to 5,241 s each on 16 vCPUs (AMD EPYC, Intel Xeon).", "r²SCAN response to a field in VASP, 4 runs (100 to 103 atoms): 1,521 to 3,747 s each on 16 vCPUs (AMD EPYC, Intel Xeon).", "r²SCAN+rVV10 force constants in VASP, 4 runs (100 to 103 atoms): 758 to 1,248 s each on 16 vCPUs (AMD EPYC, Intel Xeon).", "r²SCAN+rVV10 elastic constants in VASP, 6 runs (100 to 103 atoms): 1,371 to 2,514 s each on 16 vCPUs (AMD EPYC, Intel Xeon).", "HSE06 levels in VASP, 4 runs (100 to 103 atoms): 265 to 656 s each on 16 vCPUs (AMD EPYC).", "r²SCAN optical spectrum in VASP, 4 runs (100 to 103 atoms): 1,161 to 2,258 s each on 16 vCPUs (AMD EPYC, Intel Xeon)."]}